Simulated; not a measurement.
{"formula": "C11H17CoNO7S2", "space_group": "C2/c", "property": "band gap", "method": {"name": "HSE06, without phonons or spin–orbit coupling", "program": "dft", "known_error": "In our tests on 44 magnetic insulators of 3d metals, HSE06 missed the measured gap, mostly an edge of absorption, by 0.7 eV on average, and was usually too wide."}, "notes": ["Excitations within a partly filled d shell can absorb light far below this gap.", "The remaining notes are on the crystal's structure and ground state.", "r²SCAN+rVV10 can choose the wrong magnetic order, or give one to a crystal that really has none."], "caution": "The crystal's structure or ground state is in some doubt; see the notes after the results.", "values": {"band_gap_eV": 3.48, "gap_type": "direct", "valence_top_at": "Γ", "conduction_bottom_at": "Γ", "least_direct_gap_eV": 3.48}, "structure": {"cell": {"a": 9.657, "b": 11.327, "c": 14.412, "beta": 104}, "sites": [["N", "4e", 0, 0.1485, 0.25], ["H", "4e", 0, 0.8114, 0.25], ["H", "8f", 0.0208, 0.3478, 0.6026], ["H", "8f", 0.0503, 0.2542, 0.9958], ["H", "8f", 0.0789, 0.452, 0.7871], ["H", "8f", 0.1353, 0.2392, 0.568], ["H", "8f", 0.1813, 0.0769, 0.6868], ["H", "8f", 0.179, 0.1102, 0.4283], ["H", "8f", 0.2011, 0.0199, 1.0034], ["H", "8f", 0.2197, 0.4851, 0.0961], ["Co", "4e", 0, 0.3247, 0.25], ["C", "4e", 0, 0.9071, 0.25], ["C", "8f", 0.0457, 0.2993, 0.5434], ["C", "8f", 0.0974, 0.0912, 0.2157], ["C", "8f", 0.1007, 0.0314, 0.7141], ["C", "8f", 0.1974, 0.1747, 0.1825], ["C", "8f", 0.2509, 0.4626, 0.5409], ["O", "4e", 0, 0.4983, 0.25], ["O", "8f", 0.1463, 0.3308, 0.3893], ["O", "8f", 0.168, 0.2833, 0.188], ["O", "8f", 0.2013, 0.3656, 0.8478], ["S", "8f", 0.0932, 0.4036, 0.463]], "relaxed_in": "r²SCAN+rVV10", "starting_structure": "a measured one from the Crystallography Open Database"}, "ground_state": {"method": "r²SCAN+rVV10", "program": "dft", "energy_above_hull_meV_per_atom": 210, "band_gap_eV": 1.57, "magnetic_order": "ferromagnetic", "kind_of_order_is_decided_in_this_method": false}, "notes_on_the_results": {"notes": ["Both edges belong to the minority spin.", "The remaining notes are on the crystal's structure and ground state.", "The magnetic order is undecided, since the lowest states are too close to rank with confidence. The spins lie 7.4 Å or more apart and hardly couple, so they would be paramagnetic at all but the lowest temperatures."]}, "run_times": {"this_property": ["HSE06 single point with band energies (78 atoms, 12 k-points, bands at 4 k-points, spin-polarised): 2.6 min on 32 vCPUs (Intel Xeon)."]}}